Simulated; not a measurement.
{"formula": "La2Rh2Sn", "space_group": "Immm", "property": "Bader charges", "method": {"name": "r²SCAN, with Bader's analysis of the density", "program": "our DFT code", "known_error": "In our tests on over 100 crystals, our DFT code's and VASP's mean charges of an element differed by 0.01 e in the median, and by about 0.3 e at most, in perchlorates, where our DFT code's match a calculation with all the electrons."}, "notes": ["A Bader charge is not an oxidation state: in a salt it's usually smaller, and in an alloy it also counts how the atoms share the space.", "Our own script averages the atoms' charges, and gives any maximum of the density on a bond between two like atoms of a non-metal or metalloid to those atoms.", "Electrons between the atoms, as in an electride, count as an atom's unless the density has a maximum there.", "The values leave out spin–orbit coupling."], "caution": "The crystal's structure or ground state is in some doubt; see the notes after the results.", "values": {"mean_charges_e": {"La": 1.38, "Rh": -1.15, "Sn": -0.47}, "mean_basin_volumes_Å3": {"La": 22.2, "Rh": 23.4, "Sn": 26.1}}, "structure": {"cell": {"a": 4.54, "b": 5.965, "c": 8.665}, "sites": [["La", "4i", 0, 0, 0.2946], ["Rh", "4g", 0, 0.2661, 0], ["Sn", "2b", 0, 0.5, 0.5]], "relaxed_in": "r²SCAN", "starting_structure": "a calculated one from the Alexandria database"}, "ground_state": {"method": "r²SCAN", "program": "our DFT code", "energy_above_hull_meV_per_atom": 36, "magnetic_order": "none"}, "notes_on_the_results": {"notes": ["The remaining notes are on the crystal's structure and ground state.", "Another structure of this formula, one from Alexandria in space group C2/c, lies 30 meV per atom below the crystal."]}, "run_times": {"this_property": ["Our DFT code, r²SCAN single point with Bader charges (5 atoms, 756 k-points): 12 s on 4 vCPUs (AMD EPYC)."]}}